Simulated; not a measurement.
{"formula": "Ca3Ga4Al7", "space_group": "C2/m", "property": "optical response and colour of a metal", "method": {"name": "r²SCAN", "program": "dft", "known_error": "In our tests on 21 metals, its reflectance near 633 nm missed the measured one by 4 percentage points in the median, but by 19 to 28 in copper, TiN and AuAl₂, and in an earlier test by 38 in VN."}, "notes": ["The spectrum is that of independent particles, without local fields or spin–orbit coupling. The free electrons' damping isn't calculated, but taken as 0.1 eV. The transitions between bands are smeared by 0.1 eV, and their lifetimes, which would smooth peaks and dips, are left out.", "A reflectance is a flat surface's at normal incidence, and the colour is that of its mirror reflection in daylight. They and ε are means over polarisations. The film is free-standing and has that mean ε, and the sunlight is AM1.5G. The sphere is far smaller than the wavelength, and a value for a range is a mean over photon energy. The dip is the lowest clear local minimum from 390 to 750 nm, and its place is only rough.", "The lowest plasmon is taken as the first energy at which ε₁ rises through zero with an ε₂ under 2, or under 5 if that zero is sharp. The strongest peak of energy loss can lie far higher. Over 8 eV ε₁ often grazes zero, so the plasmon can be many eV wide, and another zero could have counted. Its energy hasn't been tested against measurement."], "values": {"unscreened_plasma_energy_of_free_electrons_eV": 3.77, "least_unscreened_plasma_energy_over_polarisations_eV": 3.24, "polarisation_of_plasmon_and_onset": "in the direction in which the crystal conducts best", "lowest_plasmon_eV": 13.87, "interband_onset_eV": null, "reflectance_percent": {"450 nm": 65, "550 nm": 63, "633 nm": 62, "650 nm": 61}, "permittivity_at_633_nm": {"ε1": -1.4, "ε2": 31}, "dip_in_reflectance": {"wavelength_nm": 660, "reflectance_percent": 61}, "interband_ε2": {"0.5 eV": 82, "0.75 eV": 65, "1 eV": 56, "1.25 eV": 44, "1.5 eV": 33, "2 eV": 31, "3 eV": 20, "5 eV": 4.6}, "plasmonic_quality_−ε1/ε2_at_633_nm": 0.04, "colour_CIELAB": {"L*": 83, "a*": 0, "b*": -2, "C*": 2}, "sunlight_absorbed_by_an_opaque_piece_percent": 34, "daylight_through_a_10_nm_film_percent": 14, "width_of_hyperbolic_range_eV": 0.0, "absorption_of_a_small_sphere_in_water_um2_per_um3": {"400 to 700 nm": 9.6, "700 to 1350 nm": 3.8}, "mean_interband_ε2_from_800_to_2500_nm": 55}, "structure": {"cell": {"a": 15.983, "b": 4.226, "c": 9.923, "beta": 125.48}, "sites": [["Ca", "2a", 0, 0, 0], ["Ca", "4i", 0.3133, 0, 0.3101], ["Ga", "4i", 0.1269, 0, 0.8445], ["Ga", "4i", 0.3426, 0, 0.7277], ["Al", "2c", 0, 0, 0.5], ["Al", "4i", 0.1564, 0, 0.4293], ["Al", "4i", 0.3257, 0, 0.9734], ["Al", "4i", 0.4938, 0, 0.7023]], "relaxed_in": "r²SCAN", "starting_structure": "a calculated one from the Alexandria database"}, "ground_state": {"method": "r²SCAN", "program": "dft", "energy_above_hull_meV_per_atom": 35, "magnetic_order": "none"}, "notes_on_the_results": {"notes": ["The free electrons' plasma energy is 3.77 eV (4.4 along b, 3.6 at 17° from a and 3.2 at 18° from c). The plasmon is given for light polarised in the direction in which the crystal conducts best. That polarisation's ε₁ first rises through zero at 1.45 eV, but with an ε₂ of 26 that is too damped to count as a plasmon. The lowest zero that is sharp, or has little loss, is the plasmon at 13.87 eV.", "For light polarised in the direction in which the crystal conducts best, the ε₂ of the transitions between bands is already over 1 at 0.3 eV, the lowest energy that is looked at, so no onset is given. A clear window, in which it stays under 1 just above the plasmon, is looked for only where the plasmon lies under 5 eV.", "At 633 nm, by axis, ε is −8.2 + 34i nearly perpendicular to the bc plane, −3.1 + 29i at 4° from c and 7.1 + 30i along b. Depending on the polarisation, the reflectance runs from 57 to 66%, a contrast of 9 points.", "The absorption of a small sphere of it in water has no strong, clear peak between 0.5 and 5 eV, but rises to 77 μm² per μm³ by 5 eV. The sphere's plasmon needs ε₁ near −3.5 and a small ε₂.", "From 0.34 eV to 1.08 eV, ε₁ is negative for one polarisation and positive for another, and that is the widest of several such stretches. But to count as hyperbolic it has to be larger in size than ε₂ in both, and no such range is 0.05 eV wide. Within that stretch it comes nearest at 0.84 eV, where ε is −18 + 48i along b and 14 + 70i nearly perpendicular to the bc plane."]}, "run_times": {"this_property": ["r²SCAN single point with independent-particle optics (14 atoms, 240 k-points, 147 bands, k·p interpolation between the k-points): 48 s on 16 vCPUs (AMD EPYC)."]}}